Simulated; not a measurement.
{"formula": "C20H13IO2S", "space_group": "P-1", "property": "band gap", "method": {"name": "HSE06, without phonons or spin–orbit coupling, but for the values that name the coupling", "program": "dft", "known_error": ""}, "notes": ["The change that spin–orbit coupling makes to the gap is from HSE06 made self-consistent with it.", "Coordinates of k are in the reciprocal axes of the conventional cell."], "values": {"band_gap_eV": 3.67, "gap_type": "direct", "valence_top_at": "zone-boundary point k = (0, 0.5, −0.5)", "conduction_bottom_at": "zone-boundary point k = (0, 0.5, −0.5)", "least_direct_gap_eV": 3.67, "band_gap_with_spin_orbit_eV": 3.64, "gap_type_with_spin_orbit": "indirect, but nearly direct", "least_direct_gap_with_spin_orbit_eV": 3.66}, "structure": {"cell": {"a": 9.258, "b": 9.704, "c": 10.223, "alpha": 115.68, "beta": 93.61, "gamma": 99.32}, "sites": [["C", "2i", 0.0215, 0.2192, 0.142], ["C", "2i", 0.0428, 0.2322, 0.0141], ["C", "2i", 0.0726, 0.8263, 0.1019], ["C", "2i", 0.0883, 0.323, 0.5418], ["C", "2i", 0.117, 0.849, 0.8438], ["C", "2i", 0.1346, 0.1828, 0.4725], ["C", "2i", 0.1215, 0.4108, 0.6934], ["C", "2i", 0.21, 0.8962, 0.0873], ["C", "2i", 0.2141, 0.1291, 0.5553], ["C", "2i", 0.2009, 0.3575, 0.7758], ["C", "2i", 0.2339, 0.9066, 0.9583], ["C", "2i", 0.2459, 0.2166, 0.7084], ["C", "2i", 0.2628, 0.9831, 0.4836], ["C", "2i", 0.3047, 0.7613, 0.4704], ["C", "2i", 0.3116, 0.9101, 0.3512], ["C", "2i", 0.3139, 0.6388, 0.5031], ["C", "2i", 0.3391, 0.7638, 0.3397], ["C", "2i", 0.3602, 0.5122, 0.3977], ["C", "2i", 0.3875, 0.6374, 0.2354], ["C", "2i", 0.3969, 0.5137, 0.2673], ["H", "2i", 0.0247, 0.3629, 0.4774], ["H", "2i", 0.0549, 0.8173, 0.2019], ["H", "2i", 0.1139, 0.2635, 0.2302], ["H", "2i", 0.1047, 0.1117, 0.3549], ["H", "2i", 0.0857, 0.5204, 0.7479], ["H", "2i", 0.1506, 0.2858, 0.004], ["H", "2i", 0.1354, 0.8603, 0.7449], ["H", "2i", 0.2283, 0.4276, 0.8937], ["H", "2i", 0.2874, 0.6411, 0.6057], ["H", "2i", 0.3084, 0.1746, 0.7716], ["H", "2i", 0.3416, 0.9595, 0.9464], ["H", "2i", 0.3687, 0.4126, 0.4175], ["H", "2i", 0.4173, 0.6369, 0.1346], ["O", "2i", 0.2583, 0.8938, 0.5568], ["O", "2i", 0.4967, 0.9517, 0.1783], ["S", "2i", 0.3592, 0.9995, 0.2379], ["I", "2i", 0.468, 0.3203, 0.1117]], "relaxed_in": "r²SCAN+rVV10", "starting_structure": "a measured one from the Crystallography Open Database"}, "ground_state": {"method": "r²SCAN+rVV10", "program": "dft", "energy_above_hull_meV_per_atom": 244, "band_gap_eV": 2.99, "band_gap_with_spin_orbit_eV": 2.95, "magnetic_order": "none"}, "notes_on_the_results": {"notes": ["The valence bands are as high at the zone-boundary point k = (0, 0.5, 0), to within 0.01 eV."]}, "run_times": {"this_property": ["HSE06 single point with band energies, 2 runs (74 atoms): 33 s (12 k-points, bands at 7 k-points) and 35 s (8 k-points, bands at 1 k-point) on 32 vCPUs (Intel Xeon).", "HSE06+SOC single point with band energies (74 atoms, 8 k-points, bands at 1 k-point): 4.0 min on 32 vCPUs (Intel Xeon).", "Together these used 2.7 vCPU-hours."]}}